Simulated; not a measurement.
{"formula": "RuRh6Pd", "space_group": "P4/mmm", "property": "optical response and colour of a metal", "method": {"name": "r²SCAN", "program": "dft", "known_error": "In our tests on 21 metals, its reflectance near 633 nm missed the measured one by 4 percentage points in the median, but by 19 to 28 in copper, TiN and AuAl₂, and in an earlier test by 38 in VN."}, "notes": ["The spectrum is that of independent particles, without local fields or spin–orbit coupling. The free electrons' damping isn't calculated, but taken as 0.1 eV. The transitions between bands are smeared by 0.1 eV, and their lifetimes, which would smooth peaks and dips, are left out.", "A reflectance is a flat surface's at normal incidence, and the colour is that of its mirror reflection in daylight. They and ε are means over polarisations. The film is free-standing and has that mean ε, and the sunlight is AM1.5G. The sphere is far smaller than the wavelength, and a value for a range is a mean over photon energy. The dip is the lowest clear local minimum from 390 to 750 nm, and its place is only rough.", "The lowest plasmon is taken as the first energy at which ε₁ rises through zero with an ε₂ under 2, or under 5 if that zero is sharp. The strongest peak of energy loss can lie far higher. Over 8 eV ε₁ often grazes zero, so the plasmon can be many eV wide, and another zero could have counted. Its energy hasn't been tested against measurement."], "structure": {"cell": {"a": 3.805, "c": 7.64}, "sites": [["Ru", "1a", 0, 0, 0], ["Rh", "1c", 0.5, 0.5, 0], ["Rh", "1d", 0.5, 0.5, 0.5], ["Rh", "4i", 0, 0.5, 0.2434], ["Pd", "1b", 0, 0, 0.5]], "relaxed_in": "r²SCAN", "starting_structure": "a calculated one from the Alexandria database"}, "values": {"unscreened_plasma_energy_of_free_electrons_eV": 7.13, "least_unscreened_plasma_energy_over_polarisations_eV": 6.13, "polarisation_of_plasmon_and_onset": "across c", "lowest_plasmon_eV": 9.03, "interband_onset_eV": null, "reflectance_percent": {"450 nm": 77, "550 nm": 81, "633 nm": 82, "650 nm": 82}, "permittivity_at_633_nm": {"ε1": -37, "ε2": 33}, "dip_in_reflectance": {"wavelength_nm": 410, "reflectance_percent": 75}, "interband_ε2": {"0.5 eV": 234, "0.75 eV": 147, "1 eV": 87, "1.25 eV": 61, "1.5 eV": 47, "2 eV": 31, "3 eV": 17, "5 eV": 4.1}, "plasmonic_quality_−ε1/ε2_at_633_nm": 1.1, "colour_CIELAB": {"L*": 92, "a*": 0, "b*": 3, "C*": 3}, "sunlight_absorbed_by_an_opaque_piece_percent": 17, "daylight_through_a_10_nm_film_percent": 10, "width_of_hyperbolic_range_eV": 0.0, "absorption_of_a_small_sphere_in_water_um2_per_um3": {"400 to 700 nm": 6.3, "700 to 1350 nm": 1.3}, "mean_interband_ε2_from_800_to_2500_nm": 105}, "ground_state": {"method": "r²SCAN", "program": "dft", "energy_above_hull_meV_per_atom": 34, "magnetic_order": "none"}, "notes_on_the_results": {"notes": ["The free electrons' plasma energy is 7.13 eV (7.6 across c and 6.1 along c). The plasmon is given for light polarised across c, where the crystal conducts best. With the transitions between bands, the lowest plasmon lies at 9.03 eV, where that polarisation's ε₁ rises through zero and ε₂, with the free electrons' part, is 1.2.", "For light polarised across c, the ε₂ of the transitions between bands is already over 1 at 0.3 eV, the lowest energy that is looked at, so no onset is given. A clear window, in which it stays under 1 just above the plasmon, is looked for only where the plasmon lies under 5 eV.", "The absorption of a small sphere of it in water has no strong, clear peak between 0.5 and 5 eV, but rises to 81 μm² per μm³ by 5 eV. The sphere's plasmon needs ε₁ near −3.5 and a small ε₂."]}, "run_times": {"this_property": ["r²SCAN single point with independent-particle optics (8 atoms, 512 k-points, 147 bands, k·p interpolation between the k-points): 1.7 min on 4 vCPUs (AMD EPYC)."]}}